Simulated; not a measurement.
{"material": "amorphous Nd₁O₀.₉₁N₀.₃₉ on 3C-SiC", "family": "amorphous insulators on silicon, germanium and other cubic channels", "design": {"channel": "3C-SiC", "host": "Nd", "guest": null, "share": 0.3, "nitrogen": 0.3}, "what": "one periodic stack of amorphous Nd₁O₀.₉₁N₀.₃₉ and 3C-SiC(001), with two interfaces", "formula": "Nd35C60N19O44Si70", "method": "A stack is periodic, with two abrupt interfaces on 3C-SiC(001), and has no native oxide, interlayer, hydrogen or fixed charge. Both of the channel's faces end in Si. The insulator has just enough extra anions to take the electrons of the faces' cut bonds. The insulator was melted and quenched between the faces by the learned potential PET-MAD, with every mass set to 25 u, under restraints that keep the channel whole, its back bonds free of anions, the anions apart and the film unpolarised. Then r²SCAN relaxed it for up to about eight steps at one k-point, with the channel's inner planes held, and lined up the two sides by the potentials at their atoms. The insulator's edges are medians over 6 cells of the glass alone, which PET-MAD quenched and r²SCAN relaxed. They are from PBE0 with 1/ε∞ of exact exchange, in one snapshot of PET-MAD's zero-point and 300 K vibrations. The channel's edges are HSE06's at r²SCAN's lattice, with the valence edge raised as spin–orbit coupling raises r²SCAN's. The code is our DFT code, but for the channel's lattice and spin–orbit shift and the glass's ε∞, which are VASP's.", "check_against_measurements": {"summary": "This method failed its check, against internal photoemission from one group on 12 channels and photoemission from seven groups on silicon. Between channels, a change in the insulator's conduction edge over the channel's valence edge was 0.68 eV off (root mean square), where 0.5 was allowed and predicting no change gives 0.70. A change of insulator was 0.69 eV off for electrons, against 0.64, and 0.87 for holes, against 0.92. Without silica, both were about twice as far off as predicting no change. Against internal photoemission, the conduction edges of insulators other than silica lay 0.5 eV too low on silicon, on average, and 0.5 eV too high on germanium. Barriers for holes were 0.7 eV too high on average, and Al₂O₃'s and HfO₂'s on silicon 0.9 to 2.3 eV too high. Nine of the alloy channels weren't compared, SiGe among them. The channel's gap, which the barrier for electrons subtracts, is unchecked, as are the density, the permittivity and the bonds.", "properties": {}}, "known_limit": "Where our DFT code holds a lanthanide's 4f shell in the core, it uses pslibrary's PAW files with an added f projector. That projector was set by agreement with VASP, so a repeat in VASP isn't wholly independent.", "caveats": ["The potential feels no long-range field, and it sets where the ions near the interface end up, and so the interface's dipole. Melting eight pairs again in r²SCAN moved their mean barriers by up to 0.7 eV, and the standard errors leave that out.", "A stack has a gap if r²SCAN gives it over 0.3 eV at its one k-point. The others are averaged in, and the mean is unsound if they are the majority.", "The learned potential treated Nd as La. DFT has Nd with its 4f shell in the core, so the edges leave out any 4f levels.", "By our own rule, a cell is partly crystallised if its cations' strongest Bragg peak is over half a perfect crystal's. Glassy ones have 0.15 to 0.4 of it, and some lie between.", "The hybrid's gaps of these glasses can miss those of real films by about 2 eV either way. Silica's is 9.9 eV against a measured 8.9 (Afanas'ev and Stesmans, 2000)."], "this_stack": {"electron_barrier_ev": 0.126, "hole_barrier_ev": 0.469, "r2scan_gap_at_one_k_point_ev": 1.411}, "mean_of_all_stacks": {"electron_barrier_ev": 0.916, "hole_barrier_ev": -0.321, "percent_with_a_gap": 90.0}, "partly_crystallised": false, "strongest_bragg_peak_of_the_cations": 0.447, "mean_atom_of_the_channel_faces": {"bonds_to_insulator_anions": 1.95, "bonds_to_insulator_cations": 0.0, "bonds_along_the_face": 0.0, "share_with_under_four_bonds": 0.05}, "largest_force_left_ev_angstrom": 0.054, "quench_ps": 13.8, "structure_from_learned_potential": {"lattice_angstrom": [[8.708, 4.354, 0.0], [-4.354, 8.708, 0.0], [0.0, 0.0, 33.389]], "sites_fractional": [["Si", 0.9743, 0.9828, 0.3951], ["Si", 0.33, 0.115, 0.396], ["Si", 0.1779, 0.3939, 0.3882], ["Si", 0.4763, 0.4955, 0.3948], ["Si", 0.405, 0.8, 0.3921], ["Si", 0.6812, 0.8945, 0.3898], ["Si", 0.6148, 0.2088, 0.3849], ["Si", 0.9018, 0.3002, 0.3905], ["Si", 0.8332, 0.6064, 0.3957], ["Si", 0.1223, 0.706, 0.3874], ["C", 0.2503, 0.2448, 0.3597], ["C", 0.353, 0.9569, 0.3614], ["C", 0.4497, 0.648, 0.3597], ["C", 0.5484, 0.3572, 0.358], ["C", 0.6497, 0.0492, 0.3566], ["C", 0.7514, 0.7443, 0.3612], ["C", 0.8513, 0.4532, 0.3601], ["C", 0.9496, 0.1431, 0.361], ["C", 0.0492, 0.8536, 0.3588], ["C", 0.1495, 0.5492, 0.3562], ["Si", 0.1003, 0.1941, 0.3271], ["Si", 0.2012, 0.9058, 0.3272], ["Si", 0.3019, 0.5995, 0.3255], ["Si", 0.3987, 0.3003, 0.3257], ["Si", 0.4982, 0.0009, 0.3255], ["Si", 0.6006, 0.6954, 0.3272], ["Si", 0.7002, 0.4055, 0.3263], ["Si", 0.8017, 0.0981, 0.3255], ["Si", 0.8998, 0.7993, 0.3262], ["Si", 0.9993, 0.5008, 0.3252], ["C", 0.15, 0.05, 0.2934], ["C", 0.45, 0.15, 0.2934], ["C", 0.35, 0.45, 0.2934], ["C", 0.65, 0.55, 0.2934], ["C", 0.55, 0.85, 0.2934], ["C", 0.85, 0.95, 0.2934], ["C", 0.75, 0.25, 0.2934], ["C", 0.05, 0.35, 0.2934], ["C", 0.95, 0.65, 0.2934], ["C", 0.25, 0.75, 0.2934], ["Si", 0.0, 0.0, 0.2608], ["Si", 0.3, 0.1, 0.2608], ["Si", 0.2, 0.4, 0.2608], ["Si", 0.5, 0.5, 0.2608], ["Si", 0.4, 0.8, 0.2608], ["Si", 0.7, 0.9, 0.2608], ["Si", 0.6, 0.2, 0.2608], ["Si", 0.9, 0.3, 0.2608], ["Si", 0.8, 0.6, 0.2608], ["Si", 0.1, 0.7, 0.2608], ["C", 0.25, 0.25, 0.2282], ["C", 0.35, 0.95, 0.2282], ["C", 0.45, 0.65, 0.2282], ["C", 0.55, 0.35, 0.2282], ["C", 0.65, 0.05, 0.2282], ["C", 0.75, 0.75, 0.2282], ["C", 0.85, 0.45, 0.2282], ["C", 0.95, 0.15, 0.2282], ["C", 0.05, 0.85, 0.2282], ["C", 0.15, 0.55, 0.2282], ["Si", 0.1, 0.2, 0.1956], ["Si", 0.2, 0.9, 0.1956], ["Si", 0.3, 0.6, 0.1956], ["Si", 0.4, 0.3, 0.1956], ["Si", 0.5, 1.0, 0.1956], ["Si", 0.6, 0.7, 0.1956], ["Si", 0.7, 0.4, 0.1956], ["Si", 0.8, 0.1, 0.1956], ["Si", 0.9, 0.8, 0.1956], ["Si", 1.0, 0.5, 0.1956], ["C", 0.15, 0.05, 0.163], ["C", 0.45, 0.15, 0.163], ["C", 0.35, 0.45, 0.163], ["C", 0.65, 0.55, 0.163], ["C", 0.55, 0.85, 0.163], ["C", 0.85, 0.95, 0.163], ["C", 0.75, 0.25, 0.163], ["C", 0.05, 0.35, 0.163], ["C", 0.95, 0.65, 0.163], ["C", 0.25, 0.75, 0.163], ["Si", 0.0, 0.0, 0.1304], ["Si", 0.3, 0.1, 0.1304], ["Si", 0.2, 0.4, 0.1304], ["Si", 0.5, 0.5, 0.1304], ["Si", 0.4, 0.8, 0.1304], ["Si", 0.7, 0.9, 0.1304], ["Si", 0.6, 0.2, 0.1304], ["Si", 0.9, 0.3, 0.1304], ["Si", 0.8, 0.6, 0.1304], ["Si", 0.1, 0.7, 0.1304], ["C", 0.25, 0.25, 0.0978], ["C", 0.35, 0.95, 0.0978], ["C", 0.45, 0.65, 0.0978], ["C", 0.55, 0.35, 0.0978], ["C", 0.65, 0.05, 0.0978], ["C", 0.75, 0.75, 0.0978], ["C", 0.85, 0.45, 0.0978], ["C", 0.95, 0.15, 0.0978], ["C", 0.05, 0.85, 0.0978], ["C", 0.15, 0.55, 0.0978], ["Si", 0.1, 0.1991, 0.0657], ["Si", 0.1975, 0.8998, 0.0642], ["Si", 0.3018, 0.5962, 0.0651], ["Si", 0.4008, 0.2985, 0.0651], ["Si", 0.5007, 0.9981, 0.0647], ["Si", 0.5988, 0.7028, 0.0646], ["Si", 0.6976, 0.4034, 0.0654], ["Si", 0.7988, 0.1016, 0.0653], ["Si", 0.9007, 0.8049, 0.0644], ["Si", 0.9997, 0.5, 0.066], ["C", 0.1483, 0.0517, 0.0319], ["C", 0.452, 0.1491, 0.0325], ["C", 0.35, 0.4463, 0.0316], ["C", 0.6481, 0.5523, 0.0317], ["C", 0.5495, 0.8501, 0.0309], ["C", 0.8492, 0.9553, 0.0311], ["C", 0.747, 0.2545, 0.0329], ["C", 0.0485, 0.3511, 0.0335], ["C", 0.9495, 0.6523, 0.0309], ["C", 0.2486, 0.7466, 0.0308], ["Si", 0.9928, 0.0234, 0.999], ["Si", 0.305, 0.0957, 0.9998], ["Si", 0.1994, 0.3842, 0.9999], ["Si", 0.4978, 0.5041, 0.9985], ["Si", 0.3985, 0.7975, 0.9971], ["Si", 0.6991, 0.9042, 0.9974], ["Si", 0.601, 0.1971, 0.0004], ["Si", 0.8953, 0.3113, 0.0026], ["Si", 0.7926, 0.6134, 0.9995], ["Si", 0.113, 0.6563, 0.003], ["Nd", 0.5209, 0.7738, 0.9065], ["O", 0.0958, 0.2842, 0.7212], ["O", 0.9715, 0.0171, 0.6874], ["O", 0.3975, 0.5915, 0.8733], ["Nd", 0.9342, 0.8418, 0.5434], ["O", 0.3215, 0.8917, 0.876], ["Nd", 0.8582, 0.8973, 0.9051], ["N", 0.4858, 0.5392, 0.5277], ["O", 0.8444, 0.4569, 0.9766], ["Nd", 0.9523, 0.256, 0.8356], ["N", 0.6548, 0.0571, 0.97], ["O", 0.7397, 0.8967, 0.5104], ["O", 0.9876, 0.6629, 0.4136], ["O", 0.9159, 0.8244, 0.615], ["N", 0.826, 0.7299, 0.7277], ["O", 0.8514, 0.0799, 0.7825], ["Nd", 0.3541, 0.7787, 0.7463], ["Nd", 0.5872, 0.3572, 0.6464], ["O", 0.135, 0.018, 0.5266], ["Nd", 0.2446, 0.4824, 0.6649], ["N", 0.6347, 0.9793, 0.8648], ["O", 0.1036, 0.1359, 0.6177], ["O", 0.3742, 0.0028, 0.6237], ["O", 0.532, 0.2015, 0.5181], ["Nd", 0.6247, 0.6747, 0.4821], ["O", 0.7932, 0.5747, 0.442], ["O", 0.1886, 0.1939, 0.8006], ["O", 0.3555, 0.365, 0.61], ["Nd", 0.936, 0.2383, 0.6595], ["Nd", 0.6235, 0.5008, 0.8297], ["Nd", 0.4006, 0.3556, 0.4767], ["N", 0.041, 0.3487, 0.419], ["N", 0.257, 0.7524, 0.4168], ["O", 0.9937, 0.0708, 0.8796], ["N", 0.8429, 0.5977, 0.5369], ["O", 0.3172, 0.4392, 0.4118], ["Nd", 0.9043, 0.5356, 0.9064], ["Nd", 0.7809, 0.8902, 0.6762], ["O", 0.4886, 0.1667, 0.415], ["Nd", 0.3889, 0.0683, 0.8247], ["O", 0.2703, 0.1156, 0.4418], ["Nd", 0.6342, 0.6036, 0.7186], ["Nd", 0.3008, 0.3624, 0.763], ["O", 0.5225, 0.009, 0.7658], ["O", 0.7672, 0.3914, 0.7016], ["O", 0.2454, 0.9542, 0.7068], ["Nd", 0.2046, 0.7202, 0.8465], ["O", 0.68, 0.1221, 0.677], ["Nd", 0.4865, 0.7696, 0.6199], ["Nd", 0.6739, 0.0808, 0.4761], ["N", 0.448, 0.6461, 0.97], ["Nd", 0.0536, 0.1918, 0.4825], ["N", 0.145, 0.5276, 0.9703], ["Nd", 0.9562, 0.5065, 0.7362], ["Nd", 0.2405, 0.8861, 0.4754], ["Nd", 0.6875, 0.2347, 0.7542], ["Nd", 0.6955, 0.8753, 0.7988], ["Nd", 0.6184, 0.1782, 0.9044], ["O", 0.2217, 0.8837, 0.7942], ["O", 0.128, 0.7155, 0.5128], ["O", 0.2189, 0.5733, 0.7355], ["O", 0.0502, 0.9818, 0.4383], ["N", 0.754, 0.7557, 0.9692], ["O", 0.9437, 0.1747, 0.9766], ["O", 0.7528, 0.2465, 0.413], ["N", 0.5438, 0.6821, 0.7831], ["N", 0.2493, 0.2412, 0.9713], ["Nd", 0.6932, 0.3818, 0.5414], ["O", 0.0271, 0.9282, 0.9603], ["O", 0.3837, 0.2075, 0.8865], ["Nd", 0.9979, 0.5378, 0.4833], ["O", 0.7712, 0.3497, 0.8784], ["O", 0.435, 0.3248, 0.705], ["O", 0.8296, 0.2439, 0.5005], ["O", 0.8174, 0.9481, 0.4149], ["Nd", 0.4468, 0.0673, 0.6901], ["Nd", 0.1983, 0.0467, 0.9171], ["N", 0.5458, 0.8525, 0.4213], ["N", 0.2719, 0.6844, 0.625], ["O", 0.7817, 0.3419, 0.6062], ["O", 0.551, 0.3484, 0.9744], ["N", 0.1817, 0.3703, 0.5161], ["N", 0.6371, 0.5936, 0.6418], ["O", 0.091, 0.4346, 0.873], ["O", 0.5002, 0.3032, 0.7988], ["Nd", 0.8618, 0.5809, 0.6141], ["O", 0.0191, 0.7388, 0.8852], ["Nd", 0.2771, 0.5517, 0.5576], ["Nd", 0.2915, 0.4211, 0.9113], ["Nd", 0.0723, 0.0488, 0.7517], ["N", 0.3457, 0.9465, 0.9714], ["O", 0.7232, 0.6729, 0.8753], ["O", 0.5284, 0.8301, 0.6886], ["Nd", 0.1416, 0.9095, 0.6436], ["Nd", 0.2767, 0.1697, 0.5759], ["N", 0.8152, 0.4083, 0.7883], ["O", 0.0166, 0.4748, 0.6578], ["N", 0.5408, 0.5056, 0.4403]]}, "structure_after_r2scan": {"lattice_angstrom": [[8.708, 4.354, 0.0], [-4.354, 8.708, 0.0], [0.0, 0.0, 33.389]], "sites_fractional": [["Si", 0.9748, 0.9832, 0.395], ["Si", 0.3309, 0.1142, 0.3967], ["Si", 0.1798, 0.3933, 0.3891], ["Si", 0.4777, 0.4944, 0.395], ["Si", 0.4065, 0.7989, 0.393], ["Si", 0.6818, 0.8928, 0.3904], ["Si", 0.6147, 0.2081, 0.3854], ["Si", 0.9032, 0.2999, 0.3912], ["Si", 0.8336, 0.6049, 0.3968], ["Si", 0.1223, 0.7047, 0.388], ["C", 0.2509, 0.2442, 0.3602], ["C", 0.3541, 0.9566, 0.362], ["C", 0.45, 0.6471, 0.3599], ["C", 0.5489, 0.3563, 0.3581], ["C", 0.6498, 0.0484, 0.357], ["C", 0.7522, 0.743, 0.3616], ["C", 0.8519, 0.453, 0.3606], ["C", 0.9504, 0.1432, 0.3612], ["C", 0.0497, 0.8528, 0.3592], ["C", 0.1504, 0.5484, 0.3567], ["Si", 0.101, 0.1942, 0.3273], ["Si", 0.2018, 0.9055, 0.3276], ["Si", 0.3021, 0.599, 0.3258], ["Si", 0.3991, 0.3001, 0.326], ["Si", 0.4986, 0.0012, 0.3259], ["Si", 0.6008, 0.695, 0.3275], ["Si", 0.7006, 0.4053, 0.3266], ["Si", 0.8018, 0.0978, 0.3259], ["Si", 0.9001, 0.7989, 0.3266], ["Si", 0.9998, 0.501, 0.3257], ["C", 0.15, 0.05, 0.2934], ["C", 0.45, 0.15, 0.2934], ["C", 0.35, 0.45, 0.2934], ["C", 0.65, 0.55, 0.2934], ["C", 0.55, 0.85, 0.2934], ["C", 0.85, 0.95, 0.2934], ["C", 0.75, 0.25, 0.2934], ["C", 0.05, 0.35, 0.2934], ["C", 0.95, 0.65, 0.2934], ["C", 0.25, 0.75, 0.2934], ["Si", 0.0, 0.0, 0.2608], ["Si", 0.3, 0.1, 0.2608], ["Si", 0.2, 0.4, 0.2608], ["Si", 0.5, 0.5, 0.2608], ["Si", 0.4, 0.8, 0.2608], ["Si", 0.7, 0.9, 0.2608], ["Si", 0.6, 0.2, 0.2608], ["Si", 0.9, 0.3, 0.2608], ["Si", 0.8, 0.6, 0.2608], ["Si", 0.1, 0.7, 0.2608], ["C", 0.25, 0.25, 0.2282], ["C", 0.35, 0.95, 0.2282], ["C", 0.45, 0.65, 0.2282], ["C", 0.55, 0.35, 0.2282], ["C", 0.65, 0.05, 0.2282], ["C", 0.75, 0.75, 0.2282], ["C", 0.85, 0.45, 0.2282], ["C", 0.95, 0.15, 0.2282], ["C", 0.05, 0.85, 0.2282], ["C", 0.15, 0.55, 0.2282], ["Si", 0.1, 0.2, 0.1956], ["Si", 0.2, 0.9, 0.1956], ["Si", 0.3, 0.6, 0.1956], ["Si", 0.4, 0.3, 0.1956], ["Si", 0.5, 1.0, 0.1956], ["Si", 0.6, 0.7, 0.1956], ["Si", 0.7, 0.4, 0.1956], ["Si", 0.8, 0.1, 0.1956], ["Si", 0.9, 0.8, 0.1956], ["Si", 1.0, 0.5, 0.1956], ["C", 0.15, 0.05, 0.163], ["C", 0.45, 0.15, 0.163], ["C", 0.35, 0.45, 0.163], ["C", 0.65, 0.55, 0.163], ["C", 0.55, 0.85, 0.163], ["C", 0.85, 0.95, 0.163], ["C", 0.75, 0.25, 0.163], ["C", 0.05, 0.35, 0.163], ["C", 0.95, 0.65, 0.163], ["C", 0.25, 0.75, 0.163], ["Si", 0.0, 0.0, 0.1304], ["Si", 0.3, 0.1, 0.1304], ["Si", 0.2, 0.4, 0.1304], ["Si", 0.5, 0.5, 0.1304], ["Si", 0.4, 0.8, 0.1304], ["Si", 0.7, 0.9, 0.1304], ["Si", 0.6, 0.2, 0.1304], ["Si", 0.9, 0.3, 0.1304], ["Si", 0.8, 0.6, 0.1304], ["Si", 0.1, 0.7, 0.1304], ["C", 0.25, 0.25, 0.0978], ["C", 0.35, 0.95, 0.0978], ["C", 0.45, 0.65, 0.0978], ["C", 0.55, 0.35, 0.0978], ["C", 0.65, 0.05, 0.0978], ["C", 0.75, 0.75, 0.0978], ["C", 0.85, 0.45, 0.0978], ["C", 0.95, 0.15, 0.0978], ["C", 0.05, 0.85, 0.0978], ["C", 0.15, 0.55, 0.0978], ["Si", 0.0999, 0.1989, 0.0654], ["Si", 0.1974, 0.8994, 0.0639], ["Si", 0.3016, 0.596, 0.0647], ["Si", 0.4011, 0.2989, 0.0648], ["Si", 0.5005, 0.9988, 0.0645], ["Si", 0.5989, 0.7029, 0.0642], ["Si", 0.6978, 0.4035, 0.0651], ["Si", 0.7989, 0.1018, 0.0651], ["Si", 0.901, 0.8044, 0.0641], ["Si", 0.0003, 0.4995, 0.0657], ["C", 0.1482, 0.0512, 0.0316], ["C", 0.4522, 0.1499, 0.0324], ["C", 0.3507, 0.4461, 0.0315], ["C", 0.6488, 0.5523, 0.0316], ["C", 0.549, 0.851, 0.031], ["C", 0.8487, 0.955, 0.0311], ["C", 0.7477, 0.255, 0.033], ["C", 0.0494, 0.3508, 0.0335], ["C", 0.9505, 0.6514, 0.0307], ["C", 0.2481, 0.7462, 0.0306], ["Si", 0.9916, 0.0222, 0.9989], ["Si", 0.3051, 0.0964, 0.9996], ["Si", 0.2008, 0.3844, 0.9994], ["Si", 0.4982, 0.5041, 0.9982], ["Si", 0.3989, 0.7983, 0.9971], ["Si", 0.6979, 0.9051, 0.9971], ["Si", 0.6019, 0.1992, 0.0001], ["Si", 0.8963, 0.3106, 0.0029], ["Si", 0.7936, 0.6137, 0.9993], ["Si", 0.1136, 0.656, 0.002], ["Nd", 0.5022, 0.7487, 0.9043], ["O", 0.063, 0.2684, 0.7204], ["O", 0.9534, 0.0063, 0.6869], ["O", 0.3547, 0.5847, 0.8729], ["Nd", 0.9283, 0.8223, 0.5441], ["O", 0.3077, 0.8911, 0.8763], ["Nd", 0.8553, 0.8807, 0.9063], ["N", 0.4886, 0.5291, 0.5275], ["O", 0.8451, 0.4558, 0.9761], ["Nd", 0.9266, 0.2277, 0.8369], ["N", 0.6537, 0.0586, 0.9702], ["O", 0.7455, 0.891, 0.509], ["O", 0.9888, 0.6608, 0.4147], ["O", 0.9002, 0.8114, 0.6152], ["N", 0.8227, 0.7078, 0.7197], ["O", 0.8303, 0.0658, 0.7812], ["Nd", 0.3358, 0.7673, 0.7462], ["Nd", 0.5655, 0.3527, 0.6446], ["O", 0.1371, 0.0196, 0.5273], ["Nd", 0.2212, 0.4766, 0.6623], ["N", 0.6365, 0.9529, 0.868], ["O", 0.0763, 0.1275, 0.6175], ["O", 0.355, 0.9989, 0.6244], ["O", 0.5456, 0.203, 0.5127], ["Nd", 0.6251, 0.6698, 0.4817], ["O", 0.7955, 0.5733, 0.4435], ["O", 0.1676, 0.1841, 0.7973], ["O", 0.3364, 0.3634, 0.6091], ["Nd", 0.9099, 0.2267, 0.6594], ["Nd", 0.6043, 0.4878, 0.8247], ["Nd", 0.4074, 0.3535, 0.4767], ["N", 0.0424, 0.3481, 0.4202], ["N", 0.2574, 0.7514, 0.417], ["O", 0.9986, 0.0411, 0.8769], ["N", 0.843, 0.5879, 0.5384], ["O", 0.3193, 0.4371, 0.4128], ["Nd", 0.8692, 0.5052, 0.9045], ["Nd", 0.769, 0.8799, 0.6738], ["O", 0.4895, 0.1668, 0.416], ["Nd", 0.3515, 0.0642, 0.8225], ["O", 0.2709, 0.1125, 0.4425], ["Nd", 0.6236, 0.6015, 0.7168], ["Nd", 0.2806, 0.346, 0.7573], ["O", 0.4991, 0.0053, 0.7677], ["O", 0.7411, 0.382, 0.7011], ["O", 0.2295, 0.9455, 0.7072], ["Nd", 0.1815, 0.7278, 0.8483], ["O", 0.6657, 0.1113, 0.6774], ["Nd", 0.4619, 0.7631, 0.6232], ["Nd", 0.6897, 0.0797, 0.4746], ["N", 0.4499, 0.6483, 0.9703], ["Nd", 0.0639, 0.1899, 0.4818], ["N", 0.1478, 0.526, 0.97], ["Nd", 0.9369, 0.4884, 0.7339], ["Nd", 0.2276, 0.8845, 0.4741], ["Nd", 0.6704, 0.2264, 0.7532], ["Nd", 0.6676, 0.8783, 0.7995], ["Nd", 0.5924, 0.1518, 0.9042], ["O", 0.2038, 0.8749, 0.7934], ["O", 0.1215, 0.71, 0.5113], ["O", 0.2053, 0.5578, 0.7341], ["O", 0.0478, 0.9837, 0.4389], ["N", 0.7543, 0.756, 0.9694], ["O", 0.9442, 0.1742, 0.977], ["O", 0.7537, 0.2452, 0.4133], ["N", 0.5288, 0.6752, 0.7818], ["N", 0.2489, 0.2407, 0.9706], ["Nd", 0.6993, 0.3731, 0.5393], ["O", 0.0228, 0.928, 0.9597], ["O", 0.3615, 0.1973, 0.8842], ["Nd", 0.9966, 0.5326, 0.4835], ["O", 0.7477, 0.3123, 0.8779], ["O", 0.4061, 0.302, 0.7006], ["O", 0.8421, 0.2421, 0.4984], ["O", 0.818, 0.9488, 0.415], ["Nd", 0.4336, 0.0538, 0.6893], ["Nd", 0.1928, 0.0427, 0.9185], ["N", 0.5486, 0.8485, 0.4223], ["N", 0.2505, 0.6805, 0.6271], ["O", 0.759, 0.3339, 0.6056], ["O", 0.5523, 0.3494, 0.9749], ["N", 0.1873, 0.3614, 0.5174], ["N", 0.6128, 0.5844, 0.642], ["O", 0.0549, 0.3899, 0.8759], ["O", 0.4789, 0.2992, 0.7943], ["Nd", 0.8389, 0.5703, 0.616], ["O", 0.9846, 0.7062, 0.8828], ["Nd", 0.2797, 0.5386, 0.5569], ["Nd", 0.2583, 0.4058, 0.9082], ["Nd", 0.0526, 0.0404, 0.7496], ["N", 0.3446, 0.947, 0.9712], ["O", 0.6847, 0.6274, 0.8779], ["O", 0.5131, 0.8207, 0.6902], ["Nd", 0.1254, 0.9083, 0.6447], ["Nd", 0.2482, 0.1652, 0.5764], ["N", 0.7961, 0.3979, 0.7877], ["O", 0.9942, 0.4571, 0.6567], ["N", 0.5438, 0.5048, 0.4401]]}, "definitions": "The barrier for holes is the channel's valence edge less the insulator's, and that for electrons is the insulator's conduction edge less the channel's. By our own rule, the glass's valence edge passes over one filled level for every 20 anions, which in oxides usually puts it 0.2 to 0.7 eV under the highest, and with nitrogen can put it further. Its conduction edge passes over up to as many empty levels that are spread over fewer than ten atoms.", "run_times": ["r²SCAN and HSE06 on the channel's crystal in our DFT code (8 atoms): 9 s on 16 vCPUs (AMD EPYC).", "melt, quench and vibrations of the glass with PET-MAD, 6 runs (92 atoms): 1,351 to 1,465 s each on 4 vCPUs (AMD EPYC).", "r²SCAN relaxation of the glass in our DFT code, 6 runs (92 atoms): 174 to 1,582 s each on 16 vCPUs (AMD EPYC, Intel Xeon).", "levels of the glass in our DFT code, once with HSE06 and twice with dielectric-dependent PBE0, 6 runs (92 atoms): 245 to 805 s each on 16 vCPUs (AMD EPYC, Intel Xeon).", "melt and quench of the insulator on the channel with PET-MAD, 10 runs (228 atoms): 499 to 1,244 s each on 16 vCPUs (AMD EPYC, Intel Xeon).", "r²SCAN relaxation of the stack in our DFT code, 10 runs (228 atoms): 117 to 385 s each on 16 vCPUs (AMD EPYC, Intel Xeon)."]}